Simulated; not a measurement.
{"formula": "Ca2LaNbO6", "space_group": "R3", "property": "effective masses", "method": {"name": "r²SCAN without spin–orbit coupling or phonons, as the bare bands' conductivity masses, averaged over each edge's carriers at 300 K", "program": "The DFT code and BoltzTraP2 26.3.1"}, "notes": ["A carrier's mass is the harmonic mean over directions.", "The distance to the next band is the least at one k-point, among the states within 0.1 eV of the edge.", "Coordinates of k are in the reciprocal axes of the conventional cell.", "The remaining notes are on the crystal's structure and ground state.", "The crystal lies 60 meV per atom above another structure of this formula, one built by analogy with a form of Ca₂NdNbO₆, in space group Pc.", "In a wide-gap oxide of Ti, V, Nb, Ta, Mo or W, the gap in r²SCAN is typically 0 to 15% below the measured edge of absorption, by our tests."], "caution": "Some of these results are doubtful; see the notes after them.", "structure": {"cell": {"a": 5.771, "c": 14.967}, "sites": [["Ca", "3a", 0, 0, 0], ["Ca", "3a", 0, 0, 0.4956], ["La", "3a", 0, 0, 0.2241], ["Nb", "3a", 0, 0, 0.71], ["O", "9b", 0.0163, 0.3926, 0.4383], ["O", "9b", 0.066, 0.6712, 0.2839]], "relaxed_in": "r²SCAN", "starting_structure": "a calculated one from the Alexandria database"}, "values": {"electron_mass_mₑ": 4.7, "electron_masses_by_direction_mₑ": {"in the ab plane": 5.4, "along c": 3.8}, "electron_density_of_states_mass_mₑ": 16, "effective_density_of_conduction_states_at_300_K_per_cm3": 1.6e+21, "conduction_bottom_at": "near k = (0.56, −0.23, 0.78)", "distance_to_the_next_conduction_band_eV": 0.01, "hole_mass_mₑ": 4.7, "hole_masses_by_direction_mₑ": {"in the ab plane": 4.5, "along c": 5.2}, "hole_density_of_states_mass_mₑ": 13, "effective_density_of_valence_states_at_300_K_per_cm3": 1.2e+21, "valence_top_at": "near k = (0.48, −0.43, 0.48)", "distance_to_the_next_valence_band_eV": 0.02}, "ground_state": {"method": "r²SCAN", "program": "dft", "energy_above_hull_meV_per_atom": 60, "magnetic_order": "none"}, "notes_on_the_results": {"on_the_method": {"known_error": "We have no test on bands as narrow as its electrons' and holes', whose masses depend strongly on the functional, and whose real carriers often hop as small polarons."}}, "run_times": {"this_property": ["r²SCAN single point with band energies, 2 runs (10 atoms, 4×4×4 k-mesh): 10 s (bands at 2 k-points) and 17 s (bands at 60 k-points) on 4 vCPUs (AMD EPYC).", "r²SCAN single point with band energies, 4 runs (10 atoms, 4×4×4 k-mesh): from 11 s (bands at 277 k-points) to 15 s (bands at 292 k-points) on 16 vCPUs (AMD EPYC), summing to 53 s.", "BoltzTraP2, band interpolation and Boltzmann transport (10 atoms, 6 bands, 589 irreducible k-points): 10 s on 4 vCPUs (AMD EPYC).", "Together these used 17 vCPU-minutes."]}}